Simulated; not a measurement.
{"fragment": "MoOF4", "formula": "MoOF4", "covered_by": "H*, 12 in the cell, or 10.7 a nm²", "face": "Mo(110)", "about": "Part of a network of reactions for the thermal atomic layer deposition of Mo on itself. The slab was cut from the crystal at rev-vdW-DF2's lattice (a = 3.149 Å), and is 6.7 Å thick, with its lowest 50% of atoms held. In rev-vdW-DF2's tests of this slab with Cl, CO and an adatom, a finer k-mesh than the energies' moved an energy of adsorption by up to 0.03 eV (1.5%), a wider cell (where the site was the same) by 0.02 eV (0.8%), and more held layers by 0.02 eV (0.9%), where the percentages are of those energies' mean size. ", "method": "Plane-wave PAW DFT in our DFT code. rev-vdW-DF2 made the structures and vibrations, from starts that learned potentials proposed, and r²SCAN+rVV10, optB88-vdW and RPBE are single points on those structures. optB88-vdW is close kin to rev-vdW-DF2, so their agreement shows little. RPBE has no dispersion, so it binds large fragments too weakly, to the slab and to each other. A star marks what is adsorbed. Energies are electronic, with no zero-point energy unless they say so. PET-MAD ran with D3 dispersion. The slab is Mo64, with its lowest 32 atoms held, in a cell of 1.12 nm² by 22.5 Å, with a dipole correction. Its k-mesh is 2×2 shifted for structures and 3×3 for energies, which are extrapolated from a Gaussian smearing of 0.2 eV. Each energy had a search for lower electronic states. rev-vdW-DF2's also tested for a magnet, and the other methods have spin only where it found one. In a bond or a structure the slab's atoms are marked (s) and the layer's (l), and z is from the slab's highest atom under the layer alone. Atoms count as bonded within 1.22 times the sum of their covalent radii plus 0.1 Å, and hollows of different stacking aren't told apart. Wavenumbers are with the slab held still, so by the reduced mass the stretch of a bond to one of its atoms is too low, by up to about half where that atom is much the lighter. The layer is held still too, so the stretch of a heavy atom's bond to one of its light atoms can be several times too low. The layer's copies are spectators, and whatever the equation names is added to them. Every structure has that same count, which stay whole on the slab but are arranged anew, and its energy is taken against the layer alone, as its own search arranged it, which needn't be the lowest way. What is added can squeeze the spectators into the rest of a small cell, which can cost more than on a wide face at this coverage. Only a metal atom that is added, bare or in a complex, may bond to spectators, and not if one of its ligands is their like. Any other bond to one counts as another species, and so as another step. Whether such a layer would form, or last at a process's temperature, isn't tested here.", "the_layer_alone_in_rev-vdW-DF2": {"copies_by_their_bonds": {"H to 3 Mo": 12}}, "known_errors": ["Against 9 binding energies of H, O and small molecules on Ru, Rh and Ir, derived from measurements, the mean absolute error was 0.33 eV (29% of the mean size) in rev-vdW-DF2, 0.49 (43%) in r²SCAN+rVV10, 0.33 (29%) in optB88-vdW and 0.29 (25%) in RPBE. In rev-vdW-DF2, all of them were too strong. RPBE's error is mostly that of NH₃ and two alkanes, which it binds too weakly or not at all. In rev-vdW-DF2, 7 differences between them of over 0.2 eV (0.61 on average) were 25% off, and 100% had the right sign. So rev-vdW-DF2 missed our pass mark (0.2 eV and 25%, with differences under 50% off and 85% right in sign). Trends between faces are barely tested. No measured case had a halogen, a precursor or a large ligand, or was on Mo or a compound.", "In all 26 whole reactions that were checked against tabulated enthalpies (of metal halides, carbonyls and RuO₄), all four methods put the way from the gaseous precursor to the film too far uphill, by a mean 1.6 to 1.9 eV a molecule (47% to 57% of the mean size). Their spread doesn't show this error, and how it's shared among the steps is unknown.", "That check is of clean faces. Among spectators only two values were checked, water's binding among O on Ru and CO's barrier to burning among O on Rh (with 0.44 of a layer, against the measured 0.5), and the mean absolute error was 0.18 eV (20% of the mean size) in rev-vdW-DF2, 0.33 (37%) in r²SCAN+rVV10, 0.18 (21%) in optB88-vdW and 0.27 (30%) in RPBE. These are too few for a pass.", "A lower arrangement may exist. A fragment that is no step's reactant has seldom had such a start.", "Of 161 random states and tops on covered faces, a search twice as long from another seed found one lower by over 0.1 eV for 29 (18%), by 1.12 eV at most, and only a higher one for 25. It found one for 1 of the 2 that had none.", "In 14 random cases with no spin in the narrower cells, VASP's r²SCAN+rVV10 gave the saddles' heights over their two ends within 0.008 eV of this program's on average (1.0% of their mean size), and 0.04 eV at worst."], "search": "The learned potential PET-MAD relaxed 56 starts, and then 32 changes to the lowest. The starts brought the free molecule down onto the layer or into a hole in it, or took its poses from the clean face, so a lower form may lie behind a barrier. Some were set aside, as it broke up (1 start). Another learned potential relaxed the lowest again. DFT relaxed 5 of the proposed structures.", "reaction": "MoOF4(g) → MoOF4*", "its_energy_eV": {"covered": {"rev-vdW-DF2": -2.96, "r²SCAN+rVV10": -3.48, "optB88-vdW": -3.01, "RPBE": -1.34, "range": "2.14 eV, 79% of their mean size (0.52 eV without RPBE)", "signs": "agree"}, "clean": {"rev-vdW-DF2": -3.61, "r²SCAN+rVV10": -4.19, "optB88-vdW": -3.7, "RPBE": -2.01}}, "rise_from_the_clean_face_eV": {"rev-vdW-DF2": 0.65, "r²SCAN+rVV10": 0.71, "optB88-vdW": 0.7, "RPBE": 0.67, "range": "0.06 eV, 9% of their mean size (0.06 eV without RPBE)", "signs": "agree"}, "entrance": "PET-MAD pressed the molecule through the layer onto the slab and lifted it off in several ways, and DFT relaxed only the highest point of the lowest one or two, with the height of its centre held and springs that keep its bonds from stretching far, which can raise it. A point whose layer then moved by over 0.8 Å is passed over, so the easiest way in may be lower. It lay 2.2 Å from the slab, and at -0.63 eV against the free molecule in rev-vdW-DF2. So no clear barrier over the gas was seen, but the potential may hide one further in.", "in_rev-vdW-DF2": {"bonded": "Mo to 4 Mo; F to 1 Mo (×2); O to 3 Mo", "bonded_on_the_clean_face": "Mo to 4 Mo; F to 1 Mo (×3); O to 3 Mo", "bonds_to_the_slab_Å": {"Mo1–Mo(s)": [2.66, 2.84, 2.99, 3.19], "F3–Mo(s)": [2.22], "F4–Mo(s)": [2.1], "O6–Mo(s)": [2.07, 2.11, 2.14]}, "own_bonds_Å": {"Mo1–F2": 1.89, "Mo1–F3": 2.01, "Mo1–F4": 2.04, "Mo1–F5": 1.89, "Mo1–O6": 2.07}, "bader_charge_e": -1.7, "bader_charges_e": {"Mo1": 1.89, "F2": -0.59, "F3": -0.67, "F4": -0.67, "F5": -0.6, "O6": -1.06}, "work_function_eV": {"the_layer_alone": 4.84, "with_it": 5.58}, "wavenumbers_cm-1": "67 85 99 126 148 183 203 224 254 298 333 392 436 445 464 500 600 612", "to_the_nearest_spectators_Å": ["F3–H(l) 2.36", "F3–H(l) 2.37", "O6–H(l) 2.81"], "structure_Å": "Mo1 0.00 0.00 2.21; F2 -1.27 -0.99 3.19; F3 -1.49 1.35 2.29; F4 1.05 1.75 2.15; F5 1.55 -0.53 3.17; O6 0.33 -1.83 1.30; Mo(s) -1.80 1.58 0.10; Mo(s) -0.96 -0.97 -0.08; Mo(s) 0.96 1.59 0.06; Mo(s) 1.78 -0.98 0.03; Mo(s) 0.06 -3.54 0.04; H(l) -3.37 0.61 1.07; H(l) -1.38 3.37 1.05; H(l) 3.12 -1.90 1.07"}, "doubts": ["Some of these results are doubtful; see the notes after them."], "notes_on_the_results": {"doubts": ["On PET-MAD 55 of 112 starts of MoOF4* on the clean face broke up, so it may split as it lands. Its state is only the lowest that stayed whole."]}, "run_times": ["a search for a fragment's layers with the learned potential PET-MAD (90 atoms): 822 s on 16 vCPUs (AMD EPYC).", "anneals by molecular dynamics, and relaxations with a learned potential, and not DFT (76 atoms): 95 s on one shared H100.", "relaxations with a learned potential, and not DFT, 2 runs (76 to 82 atoms): 1 to 2 s each on one shared H100.", "rev-vdW-DF2 relaxation of a slab in our DFT code, 9 runs (76 to 82 atoms): 32 to 801 s each on 16 vCPUs (AMD EPYC, Intel Xeon).", "rev-vdW-DF2 single point on a slab in our DFT code, with a search for lower electronic states, 6 runs (76 to 82 atoms): 19 to 796 s each on 16 vCPUs (AMD EPYC, Intel Xeon).", "a search for a fragment's poses with the learned potential PET-MAD (70 atoms): 1,180 s on 16 vCPUs (AMD EPYC).", "a search for a fragment's poses among spectators with the learned potential PET-MAD (82 atoms): 537 s on 16 vCPUs (Intel Xeon).", "r²SCAN+rVV10 single point on a slab in our DFT code, with a search for lower electronic states, 4 runs (76 to 82 atoms): 163 to 1,935 s each on 16 vCPUs (AMD EPYC, Intel Xeon).", "optB88-vdW single point on a slab in our DFT code, with a search for lower electronic states, 4 runs (76 to 82 atoms): 36 to 445 s each on 16 vCPUs (AMD EPYC).", "RPBE single point on a slab in our DFT code, with a search for lower electronic states, 4 runs (76 to 82 atoms): 33 to 1,082 s each on 16 vCPUs (AMD EPYC, Intel Xeon).", "rev-vdW-DF2 force constants of an adsorbate by finite differences in our DFT code (82 atoms): 536 s on 16 vCPUs (AMD EPYC).", "rev-vdW-DF2 relaxation with a molecule's height held in our DFT code, with the learned potential PET-MAD choosing the steps, 2 runs (82 atoms): 319 to 1,857 s each on 16 vCPUs (Intel Xeon)."]}